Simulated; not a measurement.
{"formula": "Ni4Rh7Ir", "space_group": "P-1", "property": "plasma frequency and Fermi velocity", "method": {"name": "r²SCAN", "program": "The DFT code and BoltzTraP2 26.3.1", "known_error": "In our tests on 28 metals, its plasma frequencies missed the measured ones by 13% in the median and were mostly too high, most of all in the magnets Fe and FeSn, at 1.7 and 2.6 times the measured."}, "notes": ["The sums over the Fermi surface are at 300 K, without spin–orbit coupling. The plasma frequency is Drude's, unscreened. All electrons are taken to have one mean free path λ, which isn't calculated. Correlations that make electrons heavier are left out.", "These are the figures of the magnetic order that is given, and can change much with that order.", "The remaining notes are on the crystal's structure and ground state.", "r²SCAN can give a metal moments that are too large, or that the real one lacks, and can choose the wrong order."], "caution": "Some of these results are doubtful; see the notes after them.", "values": {"plasma_frequency_eV": 4.63, "rms_fermi_velocity_1e5_m_per_s": 2.95, "resistivity_times_mean_free_path_1e-16_ohm_m2": 7.67, "lowest_plasma_frequency_eV": 4.23, "highest_plasma_frequency_eV": 5.12, "resistivity_times_mean_free_path_along_best_axis_1e-16_ohm_m2": 6.54, "resistivity_times_mean_free_path_along_worst_axis_1e-16_ohm_m2": 8.78, "spin_polarisation_of_current_percent": -25}, "structure": {"cell": {"a": 4.585, "b": 5.265, "c": 6.934, "alpha": 100.75, "beta": 109.03, "gamma": 89.95}, "sites": [["Ni", "2i", 0.1646, 0.9158, 0.6631], ["Ni", "2i", 0.3323, 0.3321, 0.3339], ["Rh", "1a", 0, 0, 0], ["Rh", "2i", 0.1651, 0.4164, 0.662], ["Rh", "2i", 0.3341, 0.8354, 0.3392], ["Rh", "2i", 0.4985, 0.7508, 0.9961], ["Ir", "1c", 0, 0.5, 0]], "relaxed_in": "r²SCAN", "starting_structure": "a calculated one from the Alexandria database"}, "ground_state": {"method": "r²SCAN", "program": "dft", "energy_above_hull_meV_per_atom": 46, "magnetic_order": "ferromagnetic"}, "notes_on_the_results": {"notes": ["The plasma frequency is 5.12 eV at 8° from b, 4.49 at 14° from the normal to the ab plane and 4.23 at 8° from the normal to the bc plane, with a root mean square of 4.63.", "The resistivity times λ is 6.54 × 10⁻¹⁶ Ω m² at 7° from b, 8.05 at 13° from c and 8.78 at 8° from the normal to the bc plane, with a harmonic mean of 7.67.", "The mean plasma frequency is 2.83 eV for the majority spin and 3.66 eV for the minority spin, which add in squares. In these sums the two spins have 0.56 and 0.65 states per eV and atom, with root-mean-square velocities of 2.65 and 3.19 × 10⁵ m/s. With one relaxation time, the current's spin polarisation is 25%, in favour of the minority spin.", "These figures aren't quite converged: between the two densest k-meshes that were used, the lowest, the middle and the highest plasma frequency differ by 0.19, 0.22 and 0.18 eV, and their root mean square by 4%.", "A check of the slopes at some points suggests that the interpolation makes the plasma frequency about 4% too low."]}, "run_times": {"this_property": ["r²SCAN single point with band energies, 79 runs (12 atoms, 672 k-points, spin-polarised): from 48 s (bands at 253 k-points) to 4.2 min (bands at 331 k-points) on 16 vCPUs, summing to 2.6 h.", "BoltzTraP2, band interpolation and Boltzmann transport, 3 runs (12 atoms): from 13 s (26 bands, 242 irreducible k-points) to 26 s (28 bands, 1,838 irreducible k-points) on 4 vCPUs (AMD EPYC), summing to 56 s.", "BoltzTraP2, band interpolation and Boltzmann transport, 2 runs (12 atoms, 28 bands): 62 s (5,305 irreducible k-points) and 15 min (16,802 irreducible k-points) on 32 vCPUs.", "Together these used 50 vCPU-hours."]}}